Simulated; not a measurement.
{"series": "A metal's adatom takes a ligand from the terrace and desorbs (the metal and its face: Ta on Ta(110); the element that it takes: Cl; the atoms of that element that it already has: 1; the atoms of that element on the cell's terrace: 1)", "what_changes": "its other ligands, which are O atoms", "about": "These values are gathered from the members' own records, and the series may have further members that aren't given here. A pair of members is compared in the methods that have both. The methods disagree on it if two put it in opposite orders, each by more than any stated margin, and it's otherwise too close to tell if one is within that margin. Signs are counted likewise. A percentage is null where the mean size is within the margin. Agreement between methods doesn't show that they're right.", "quantities": [{"quantity": "the barrier to the ligand's uptake, from the lowest earlier minimum, in eV"}, {"quantity": "the reaction energy of the ligand's uptake, to the lowest adsorbed product found, in eV", "methods_and_checks": ["Plane-wave PAW DFT on slabs in the DFT code, with no zero-point terms. A learned potential proposed the structures, r²SCAN+rVV10 converged them, and any other method is a single point on those. This sort of step hasn't been checked against measurements. In a related check of 14 measured bonds of H, O, Cl and I atoms to metals, r²SCAN+rVV10 overbound by a mean 12% (28% in the four with a halogen), where RPBE erred by 5%. RPBE has no dispersion term, so can put a state that dispersion binds, as it does a large adsorbed molecule, far too high. The methods' agreement is therefore also counted without it."]}, {"quantity": "the desorption energy of the lowest adsorbed product found, in eV", "methods_and_checks": ["Plane-wave PAW DFT on slabs in the DFT code, with no zero-point terms. A learned potential proposed the structures, r²SCAN+rVV10 converged them, and any other method is a single point on those. This sort of step hasn't been checked against measurements. In a related check of 14 measured bonds of H, O, Cl and I atoms to metals, r²SCAN+rVV10 overbound by a mean 12% (28% in the four with a halogen), where RPBE erred by 5%. RPBE has no dispersion term, so can put a state that dispersion binds, as it does a large adsorbed molecule, far too high. The methods' agreement is therefore also counted without it."]}, {"quantity": "the reaction energy, to the product in the gas, in eV", "methods_and_checks": ["Plane-wave PAW DFT on slabs in the DFT code, with no zero-point terms. A learned potential proposed the structures, r²SCAN+rVV10 converged them, and any other method is a single point on those. This sort of step hasn't been checked against measurements. In a related check of 14 measured bonds of H, O, Cl and I atoms to metals, r²SCAN+rVV10 overbound by a mean 12% (28% in the four with a halogen), where RPBE erred by 5%. RPBE has no dispersion term, so can put a state that dispersion binds, as it does a large adsorbed molecule, far too high. The methods' agreement is therefore also counted without it."], "agreement": {"margin": 0.03, "all methods but RPBE": {"on_each_pair's_order": {"agree": 1, "disagree": 0}}, "all methods": {"on_each_pair's_order": {"agree": 1, "disagree": 0}}, "rev-vdW-DF2 against r²SCAN+rVV10": {"on_each_pair's_order": {"agree": 1, "disagree": 0}, "mean_difference": -0.49, "mean_absolute_difference_as_percent_of_the_mean_size": 8.0}, "RPBE against r²SCAN+rVV10": {"on_each_pair's_order": {"agree": 1, "disagree": 0}, "mean_difference": -2.09, "mean_absolute_difference_as_percent_of_the_mean_size": 34.4}}}]}